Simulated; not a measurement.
{"formula": "SrIrZn3", "space_group": "C2/m", "property": "Bader charges", "method": {"name": "r²SCAN, with Bader's analysis of the density", "program": "our DFT code", "known_error": "In our tests on over 100 crystals, our DFT code's and VASP's mean charges of an element differed by 0.01 e in the median, and by about 0.3 e at most, in perchlorates, where our DFT code's match a calculation with all the electrons."}, "notes": ["Sites are numbered by element in the order of the structure's list, and are given only where an element's atoms differ by 0.05 e or more.", "A Bader charge is not an oxidation state: in a salt it's usually smaller, and in an alloy it also counts how the atoms share the space.", "Our own script averages the atoms' charges, and gives any maximum of the density on a bond between two like atoms of a non-metal or metalloid to those atoms.", "Electrons between the atoms, as in an electride, count as an atom's unless the density has a maximum there.", "The values leave out spin–orbit coupling."], "values": {"mean_charges_e": {"Sr": 1.37, "Ir": -1.48, "Zn": 0.04}, "charges_of_unlike_sites_e": {"Zn1": 0.02, "Zn2": 0.08, "Zn3": 0.03, "Zn4": 0.03}, "mean_basin_volumes_Å3": {"Sr": 19.8, "Ir": 27.8, "Zn": 16.9}}, "structure": {"cell": {"a": 15.506, "b": 4.295, "c": 5.962, "beta": 98.32}, "sites": [["Sr", "4i", 0.3492, 0, 0.1349], ["Ir", "4i", 0.1368, 0, 0.285], ["Zn", "2a", 0, 0, 0], ["Zn", "2c", 0, 0, 0.5], ["Zn", "4i", 0.2718, 0, 0.6056], ["Zn", "4i", 0.4424, 0, 0.6647]], "relaxed_in": "r²SCAN", "starting_structure": "a calculated one from the Alexandria database"}, "ground_state": {"method": "r²SCAN", "program": "our DFT code", "energy_above_hull_meV_per_atom": 25, "magnetic_order": "none"}, "notes_on_the_results": {"notes": ["The remaining notes are on the crystal's structure and ground state.", "The crystal lies 25 meV per atom above another structure of this formula, one from OQMD in space group P4/nmm."]}, "run_times": {"this_property": ["Our DFT code, r²SCAN single point with Bader charges (10 atoms, 540 k-points): 37 s on 16 vCPUs (Intel Xeon)."]}}